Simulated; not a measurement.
{"molecule": "Ga(acac)3", "what": "The cross section and rate for the ionisation of tris(acetylacetonato)gallium by electrons, with its polarisability, in the gas", "formula": "C15H21GaO6", "ligands": {"acac": "acetylacetonato"}, "about": "Each species is calculated as one molecule in vacuum, in its lowest form found. Molecules are chosen to fill series, and some have never been made.", "series": ["The ions of M(acac)3, in the gas", "The ions of GaX3, in the gas", "The ions of GaMe₃₋ₙ(acac)ₙ, in the gas", "The ions of Ga(acac)ₙ, in the gas"], "method": {"structure": "The lowest form found of the neutral, a singlet, from starts that the learned potential OrbMol-v2 proposed. It was relaxed in ωB97X-D3(BJ), in PySCF.", "cross_section": "The binary-encounter-Bethe (BEB) model of Kim and Rudd (Phys. Rev. A 50, 3954), a formula with no fitted constant, on the binding and kinetic energies of Hartree–Fock orbitals from PySCF 2.15.1. Those are in def2-TZVP. The level with the largest share (99%) of the orbital that ωB97X-D3(BJ)'s ion lacks is moved to ωB97M-V's vertical ionisation energy, as is any that lies above that, and the others keep Hartree–Fock's energies, which are often too deep. The rates depend strongly on those levels, so they're rougher than the peak. It's the total over all the ions that a collision gives, but leaves out excitation followed by autoionisation. Orbitals of like energies are listed together. Atoms beyond Ne have that basis uncontracted, and SBKJC core potentials, after Huo and Kim (Chem. Phys. Lett. 319, 576). Ionisation from those cores is left out.", "on_G₀W₀'s_levels": "The same sum, on ωB97X-D3(BJ)'s orbitals in that basis, with their binding energies from PySCF's G₀W₀ (density-fitted, by analytic continuation), and with no level moved. Each estimates a band of the photoelectron spectrum, without spin–orbit coupling, though beyond about 20 eV a real band often breaks up into satellites. Levels that DFT puts deeper than 40 eV only keep DFT's energies, and are marked so. A level's make-up is Löwdin's, in the free atoms' orbitals.", "dipole_and_polarisability": "ωB97M-V without its VV10 term, in PySCF, with all electrons in x2c-TZVPPall and diffuse functions. The polarisability is the electronic part alone, from the dipole in small static fields."}, "checks_against_measurements": ["On 13 measured peak cross sections of main-group molecules (etchants, CO2 and halides of Si, Ga, Ge and Sn), BEB on Hartree–Fock's levels is off by a mean of 1.54 Å² (20.6%), and it misses the limits that were set beforehand (20% in values, 50% in their differences, and 85% of those with the right sign). Its mean signed error is -9.8%, and its largest is 3.71 Å². Its differences between related molecules are 38% off, and 10 of the 11 that are clearly not zero have the right sign. On those 13, BEB on G₀W₀'s levels is off by 22.7%, and misses the limits too. On 7 more (alcohols, oxides of nitrogen and C2H2), which are too few to judge, the two are off by 12.5% and 20.6%, or 16.1% and 19.5% with a rough value for SiMe4.", "The rates, and the cross sections away from the peak, aren't checked.", "On 240 measured photoelectron bands up to 20 eV, of 50 small closed-shell molecules with no metal (matched in order), G₀W₀ is off by a mean of 0.24 eV (1.6%) and at most 1.0 eV, which passes the limit of 3% that was set beforehand. On 58 measured first bands of closed shells, many with heavy atoms, G₀W₀ is off by a mean of 0.15 eV (1.3%) and at most 0.5 eV, which passes the limit of 3% that was set beforehand. Radicals' aren't checked.", "On 16 measured polarisabilities (of hydrides, halides, three metallocenes and OsO4), ωB97M-V is off by a mean of 0.31 Å³ (3.6%), which passes the limit of 6% that was set beforehand, as do its trends. It had no case like this one, so this counts as unchecked."], "vertical_ionisation_energy_eV": {"ωB97M-V": 8.17, "PBE0-D3(BJ)": 7.74, "r²SCAN-D4": 7.45, "B2GP-PLYP-D3(BJ)": 8.24}, "Hartree–Fock_orbitals_[binding_eV,kinetic_eV,electrons]": [[8.9, 38.4, 6, "moved to the ionisation energy"], [11.1, 65.5, 4], [11.4, 59.1, 2], [12.6, 56.8, 4], [13.2, 52.2, 6], [13.8, 45.2, 4], [14.0, 42.0, 4], [14.6, 35.0, 6], [15.0, 43.7, 4], [15.1, 29.1, 6], [15.6, 39.4, 2], [15.9, 31.5, 6], [16.1, 40.2, 2], [16.1, 45.6, 4], [16.5, 33.6, 6], [17.6, 46.6, 4], [17.8, 38.5, 2], [18.1, 47.9, 4], [18.8, 46.9, 2], [19.5, 53.7, 4], [21.5, 47.8, 6], [21.8, 47.4, 2], [25.8, 37.9, 6], [27.2, 44.8, 4], [27.4, 39.9, 2], [28.7, 46.4, 6], [31.2, 342.5, 10], [37.3, 72.0, 12], [122.3, 166.5, 6], [178.2, 88.4, 2], [306.4, 435.9, 30], [558.7, 794.4, 12]], "BEB_cross_section_Å²": {"10 eV": 1.07, "12 eV": 2.34, "15 eV": 5.1, "20 eV": 13.5, "30 eV": 27.4, "50 eV": 40.4, "70 eV": 44.1, "100 eV": 44.0, "200 eV": 36.4, "500 eV": 22.1, "1000 eV": 13.6}, "its_peak": {"eV": 83, "Å²": 44.5}, "BEB_rate_coefficient_for_Maxwellian_electrons_m³_per_s": {"kT = 2 eV": {"value": 1.3e-15, "with_the_methods'_highest_and_lowest_ionisation_energies": [1.3e-15, 2e-15]}, "kT = 3 eV": {"value": 8.7e-15, "with_the_methods'_highest_and_lowest_ionisation_energies": [8.5e-15, 1.1e-14]}, "kT = 5 eV": {"value": 5.2e-14, "with_the_methods'_highest_and_lowest_ionisation_energies": [5.2e-14, 6e-14]}, "kT = 10 eV": {"value": 2.8e-13, "with_the_methods'_highest_and_lowest_ionisation_energies": [2.8e-13, 3e-13]}}, "on_G₀W₀'s_levels": {"G₀W₀_levels_[binding_eV,kinetic_eV,electrons,make-up]": [[8.4, 43.9, 6, "60% C 2p, 35% O 2p"], [9.5, 70.8, 4, "69% O 2p, 25% C 2p"], [9.8, 62.1, 2, "66% O 2p, 28% C 2p"], [10.9, 60.0, 4, "68% O 2p"], [11.4, 58.2, 2, "63% O 2p"], [11.9, 51.4, 4, "59% O 2p, 29% C 2p"], [12.4, 48.8, 2, "55% O 2p, 29% C 2p"], [12.5, 42.5, 2, "44% C 2p, 35% O 2p"], [12.8, 42.9, 4, "42% C 2p, 35% O 2p"], [13.4, 38.0, 6, "57% C 2p, 29% H 1s"], [13.6, 46.8, 4, "45% C 2p, 28% O 2p"], [14.2, 29.8, 6, "56% C 2p, 36% H 1s"], [14.3, 47.2, 4, "49% C 2p, 34% O 2p"], [14.4, 40.8, 4, "55% C 2p"], [14.8, 31.1, 8, "59% C 2p, 22% H 1s"], [15.0, 33.0, 4, "60% C 2p, 21% O 2p"], [15.7, 52.8, 4, "50% C 2p, 25% O 2p"], [15.9, 37.6, 2, "53% C 2p"], [16.1, 45.3, 4, "45% C 2p, 27% O 2p"], [16.7, 47.0, 2, "42% C 2p, 41% O 2p"], [17.2, 54.2, 4, "39% O 2p, 24% C 2p"], [18.9, 46.6, 2, "50% O 2p"], [19.0, 48.8, 6, "39% C 2p, 26% C 2s"], [22.4, 39.6, 6, "44% C 2s, 30% C 2p"], [23.6, 81.8, 4, "41% C 2s, 20% C 2p"], [23.7, 41.0, 2, "48% C 2s, 21% C 2p"], [24.6, 51.5, 2, "53% C 2s"], [24.6, 154.7, 4, "35% Ga 3d, 32% C 2s"], [25.1, 332.5, 6, "93% Ga 3d"], [25.2, 206.9, 4, "54% Ga 3d, 25% C 2s"], [31.1, 72.2, 10, "57% O 2s"], [31.6, 66.6, 2, "54% O 2s, 20% C 2s"], [104.5, 165.3, 6, "100% Ga 3p", "DFT's"], [155.3, 87.7, 2, "99% Ga 3s", "DFT's"], [280.3, 435.4, 30, "99% C 1s", "DFT's"], [522.5, 793.8, 12, "100% O 1s", "DFT's"]], "BEB_cross_section_Å²": {"10 eV": 0.905, "12 eV": 2.64, "15 eV": 7.01, "20 eV": 17.7, "30 eV": 33.6, "50 eV": 47.5, "70 eV": 51.1, "100 eV": 50.6, "200 eV": 41.4, "500 eV": 25.1, "1000 eV": 15.5}, "its_peak": {"eV": 80, "Å²": 51.4}, "BEB_rate_coefficient_for_Maxwellian_electrons_m³_per_s": {"kT = 2 eV": 1.5e-15, "kT = 3 eV": 1.1e-14, "kT = 5 eV": 6.6e-14, "kT = 10 eV": 3.4e-13}, "agreement": "Its first level, at 8.36 eV, is 2% above ωB97M-V's vertical ionisation energy. Its peak is 15% above that on Hartree–Fock's levels, and its rate at kT = 3 eV is 23% above theirs."}, "in_ωB97M-V": {"dipole_moment_D": 0.11, "mean_polarisability_Å³": 34.9}, "atoms_in_ωB97X-D3(BJ)_Å": "Ga 0.000 0.000 0.000; C -2.306 3.323 1.333; C -1.914 1.882 1.112; O -0.825 1.714 0.480; C -2.741 0.856 1.599; C -2.468 -0.515 1.447; C -3.428 -1.533 2.012; O -1.454 -1.003 0.857; H -2.378 3.826 0.356; H -1.506 3.824 1.900; H -3.258 3.425 1.871; H -3.651 1.140 2.127; H -3.793 -2.169 1.191; H -2.883 -2.184 2.713; H -4.281 -1.071 2.526; C 2.119 -3.668 -0.461; C 1.659 -2.381 0.179; O 0.831 -1.706 -0.507; C 2.154 -2.021 1.445; C 1.795 -0.844 2.125; C 2.393 -0.555 3.480; O 0.986 0.036 1.697; H 1.240 -4.306 -0.642; H 2.847 -4.212 0.155; H 2.563 -3.439 -1.442; H 2.862 -2.694 1.927; H 3.075 -1.345 3.820; H 2.934 0.403 3.430; H 1.578 -0.431 4.210; C -1.603 0.207 -3.941; C -0.626 0.411 -2.808; O -1.011 -0.033 -1.682; C 0.598 1.055 -3.055; C 1.569 1.305 -2.069; C 2.844 2.020 -2.444; O 1.476 0.980 -0.844; H -1.790 -0.871 -4.055; H -2.561 0.678 -3.673; H -1.242 0.621 -4.891; H 0.805 1.388 -4.071; H 3.701 1.383 -2.177; H 2.922 2.940 -1.844; H 2.891 2.272 -3.512", "run_times": ["ωB97X-D3(BJ) relaxations of a neutral species, with its vibrations, and its single points in four functionals and with spin–orbit coupling, and its ions at that structure, its Hartree–Fock orbitals and its dipole in small fields, in PySCF (43 atoms): 7,334 s on 32 vCPUs (AMD EPYC).", "ωB97X-D3(BJ) single points of a neutral and its cation, with the neutral's Hartree–Fock orbitals and G0W0 levels, in PySCF (43 atoms): 2,218 s on 60 vCPUs (Intel Xeon)."]}